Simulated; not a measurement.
{"property": "adsorption energy", "adsorbate": "CF2", "adsorbate_name": "difluorocarbene", "adsorbate_formula": "CF2", "surface": "bare Cu(111)", "series": ["Adsorption of CFx on bare Cu(111), changing the number of F", "Adsorption of CF2 on the close-packed faces of bare metals, changing the metal", "Adsorption of CF2 on bare Cu, changing the face", "Adsorption of CF2 on the metals, nitrides and oxides that meet in selective deposition, changing the surface"], "definition": "The energy of the slab with one adsorbate, less those of the relaxed clean slab and the free adsorbate, so that a negative one means binding. It has no zero-point, thermal or spin–orbit term.", "method": "Plane-wave PAW DFT, with a dipole correction and Gaussian smearing of 0.2 eV, extrapolated to none. r²SCAN+rVV10 relaxed the slabs at a cutoff of 570 eV with a shifted 2×2 mesh, and their energies are single points with a shifted 4×4 mesh. rev-vdW-DF2 and vdW-DF2 each relaxed the lowest structure and its references again, with no search of its own (so a looser form may be lower in it) and with the slab scaled to its own lattice, at 510 eV (570 for vdW-DF2). The free adsorbate is in a box, at Γ with 0.01 eV of smearing. The DFT code's cutoffs are the middle of a smooth edge, and its single points have its search for lower electronic states. The slab's runs have no spin.", "slab": "The slab was cut from the bulk crystal, with 4 atomic layers. The lowest 2 are held at the bulk's places. Its cell has 64 Cu, and one adsorbate on one side, which is 1.14 per nm².", "search": "The learned potential PET-MAD with D3 and another learned potential proposed poses from 208 starts and 24 further moves. DFT took a few steps in 10 trials, and went on to relax 2. The search was for the whole molecule, and didn't look for its reactions, whose products may lie much lower. Starts were put in contact, so a barrier may lie between the gas and a structure here.", "known_errors": "Against 21 measured energies of atoms, CH₃, CO and NO on late transition metals, most at a higher coverage than ours, r²SCAN+rVV10 failed our check. It missed them by 0.55 eV on average (23% of their mean), always binding too strongly, and changes between like cases by 0.14 eV (38%). The other methods' errors in the energies were 20% in rev-vdW-DF2, 8% in vdW-DF2 and 8% in RPBE. For CO and NO alone r²SCAN+rVV10's error was 51%, and it put CO on another site on 4 of 5 metals where it is measured on top. None of those adsorbates had F. Against the RPA on its own structures, on Cu, Ru, Mo and TiN, r²SCAN+rVV10 bound molecules more strongly by 0.42 eV on average (44%, in 38 cases), and atoms and radicals by 0.45 eV (12%, in 17). rev-vdW-DF2 did so by 21% and 13%. In 70 random cases, two searches that were at least as thorough as this one differed by over 0.05 eV in five (by up to 1.2 eV, or about 50%), and in a sixth only one of them found a minimum with the molecule whole. So a lower structure is missed in a few per cent or more. In 25 cases, 1.3 to 2 times the area moved the energy by 0.02 eV on average (1%), and 0.19 at most. On ten metallic faces two more held layers moved CO's and O's energies by 0.06 eV on average (2%), and by 0.13 at most.", "adsorption_energy_eV": {"r²SCAN+rVV10": -1.67, "rev-vdW-DF2": -1.43, "vdW-DF2": -1.0}, "agreement": "The 3 functionals agree on the sign. They span 0.67 eV, or 40% of r²SCAN+rVV10's value.", "in_r²SCAN+rVV10": {"geometry": {"about": "A bond here is a distance within 0.4 Å of the sum of two covalent radii, or 0.3 Å with H.", "binding": "Its C is bonded to 2 Cu of the surface.", "bonds_to_the_surface": {"adsorbate C (which had bonds to 2 F) to surface Cu": {"ang": [1.99, 1.99], "bond_index_ICOBI": [0.4, 0.4]}}, "height_of_its_lowest_C_over_the_outermost_Cu_ang": 1.65, "its_most_changed_bonds_free_and_adsorbed_ang": {"C–F": [[1.305, 1.343], [1.305, 1.343]]}, "angles_free_and_adsorbed_deg": {"at its bonded C": [[104.5], [104.6]]}, "largest_move_in_the_slab_but_for_H_ang": {"Cu": 0.1}, "shortest_distance_to_its_periodic_images_ang": 8.3}, "parts_of_the_energy_eV": {"straining_the_slab": 0.08, "straining_the_adsorbate": 0.06, "joining_the_two_in_those_shapes": -1.81}, "rVV10's_term_within_the_whole_eV": -0.21, "bader_charges_e": {"net_on_the_adsorbate's_atoms": -0.39, "at_its_closest_bonds_before_and_after": {"adsorbate C (which had bonds to 2 F)": [1.37, 0.95], "surface Cu": [-0.03, 0.11]}}, "dipole_of_the_free_adsorbate_debye": 0.68, "work_function_clean_and_covered_eV": [4.93, 5.02], "d_band_centre_of_the_clean_site_from_the_fermi_level_eV": {"Cu": -2.6}, "vibrations": {"about": "Harmonic and unscaled. The slab is fixed but for atoms bonded to the adsorbate (unless 6.5 or more times as heavy as their partner), so some modes are partly the slab's. The zero-point change is with all of it fixed. The adsorbed list has only modes with over 12% of their kinetic energy on the adsorbate. Modes against the surface are rough, and those under 100 cm⁻¹ aren't listed.", "free_per_cm": [1214, 1086, 669], "adsorbed_per_cm": [1046, 1014, 614, 306, 290, 227, 216, 183, 174, 145, 115], "change_of_zero_point_energy_on_adsorption_eV": 0.04}, "other_relaxed_structures": [{"binding": "Its C is bonded to 1 Cu of the surface.", "closest_bonds": ["adsorbate C (which had bonds to 2 F) to surface Cu, 1.86 Å"], "energy_from_the_same_zero_eV": -1.47}], "structure": {"about": "In Å, from the slab's nearest atom, with z along the outward normal.", "cell_ang": [[10.07, 0.0, 0.0], [-5.035, 8.721, 0.0], [0.0, 0.0, 23.0]], "adsorbate": ["C -0.65 -1.07 1.55", "F 0.27 -1.60 2.38", "F -1.57 -0.53 2.37"], "nearest_atoms_of_the_slab": ["Cu 0.00 0.00 0.00", "Cu -1.25 -2.16 0.00", "Cu -2.58 0.04 -0.13", "Cu 1.32 -2.20 -0.14", "Cu -1.26 2.20 -0.11", "Cu -3.78 -2.17 -0.11", "Cu 2.52 0.01 -0.11", "Cu 0.00 -4.36 -0.11", "Cu 0.01 -1.45 -2.14", "Cu 1.26 2.19 -0.09"]}}, "as_the_other_functionals_relaxed_it": {"rev-vdW-DF2": {"lattice_longer_by_percent": 1.3, "bond_from_its_C_to_Cu_ang": 2.01}, "vdW-DF2": {"lattice_longer_by_percent": 5.4, "bond_from_its_C_to_Cu_ang": 2.06}}, "orbital_levels_from_the_vacuum_eV": {"about": "An empty level within 1.2 eV of the vacuum is left out.", "r²SCAN+rVV10": {"free_adsorbate": {"highest_filled": -7.59, "lowest_empty": -3.33}}}, "runs_below": "They are those on the slab with its adsorbate, and any that ran out of memory. The references' had like inputs, and are left out with their warnings. The first steps were stopped after six on purpose, which the DFT code can call a failure.", "run_times": ["relaxations with a learned potential, and not DFT (67 atoms): 22 s on one shared H100.", "search for poses with the learned potential PET-MAD-S 1.6.0 and D3 (67 atoms): 857 s on 16 vCPUs (AMD EPYC).", "r²SCAN+rVV10 first steps from several poses in the DFT code, 3 runs (67 atoms): 428 to 659 s each on 8 vCPUs (AMD EPYC).", "r²SCAN+rVV10 relaxation (67 atoms): 68 s on 8 vCPUs (AMD EPYC).", "r²SCAN+rVV10 forces at displaced structures, for vibrations, in the DFT code (67 atoms): 1,629 s on 8 vCPUs (AMD EPYC).", "r²SCAN+rVV10 single point, 2 runs (67 atoms): 583 to 924 s each on 8 vCPUs (AMD EPYC).", "rev-vdW-DF2 relaxation (67 atoms): 101 s on 8 vCPUs (AMD EPYC).", "rev-vdW-DF2 single point (67 atoms): 150 s on 8 vCPUs (AMD EPYC).", "vdW-DF2 relaxation (67 atoms): 134 s on 8 vCPUs (AMD EPYC).", "vdW-DF2 single point (67 atoms): 92 s on 16 vCPUs (AMD EPYC)."]}